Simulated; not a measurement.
{"formula": "K2AgPbF8", "space_group": "P-1", "property": "a calculation that gave no result", "of": {"calculation": "magnetocrystalline anisotropy", "settings": {"functional": "r2SCAN", "self-consistent": false}}, "method": {"name": "magnetocrystalline anisotropy, for the crystal as relaxed in r²SCAN", "program": "dft"}, "notes": ["The remaining notes are on the crystal's structure and ground state.", "r²SCAN can choose the wrong magnetic order, or give one to a crystal that really has none."], "caution": "The crystal's structure or ground state is in some doubt; see the notes after the results.", "structure": {"cell": {"a": 4.732, "b": 5.899, "c": 7.649, "alpha": 85.43, "beta": 88.66, "gamma": 85.14}, "sites": [["K", "2i", 0.4336, 0.4971, 0.7495], ["Ag", "1a", 0, 0, 0], ["Pb", "1b", 0, 0, 0.5], ["F", "2i", 0.1093, 0.2698, 0.3299], ["F", "2i", 0.1177, 0.1393, 0.7359], ["F", "2i", 0.324, 0.7581, -0.0007], ["F", "2i", 0.3745, 0.802, 0.4728]], "relaxed_in": "r²SCAN", "starting_structure": "a calculated one from the Alexandria database"}, "ground_state": {"method": "r²SCAN", "program": "dft", "energy_above_hull_meV_per_atom": 49, "magnetic_order": "ferromagnetic", "kind_of_order_is_decided_in_this_method": false}, "notes_on_the_results": {"notes": ["The anisotropy is not settled, since second variation couldn't be solved, and self-consistent runs alone aren't made for an order of so low a symmetry. The finest k-mesh has 48 points, with a smearing of 0.05 eV.", "The remaining notes are on the crystal's structure and ground state.", "The magnetic order is undecided, since the lowest states are too close to rank with confidence.", "The gap depends on the order: in r²SCAN and on the same k-points, another state, with opposed spins and no net moment, has a gap that is 0.12 eV wider.", "Without a U, the gap in r²SCAN of a compound with moments on an open d shell can be several times too narrow."]}, "run_times": {"this_calculation": ["r²SCAN single point with force-theorem magnetic anisotropy, stopped by an error (12 atoms, 48 k-points, spin-polarised): 25 s on 16 vCPUs (Intel Xeon).", "r²SCAN single point (12 atoms, 48 k-points, spin-polarised): 50 s on 4 vCPUs (Intel Xeon).", "pymatgen, Ewald sums of magnetic dipoles: 1 s on 4 vCPUs (Intel Xeon).", "Together these used 10 vCPU-minutes."]}}